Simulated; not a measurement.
{"formula": "Co2Si(P2O7)2", "space_group": "C2/c", "property": "altermagnetism and spin splitting", "method": {"name": "r²SCAN+U (U = 2.3 eV on Co)", "program": "dft", "known_error": "Its classing of a given order agreed with a second analysis for all 137 antiferromagnets in our tests, and r²SCAN overstated the largest splitting by 40% in the one metal that we set against photoemission (Yang et al., arXiv:2405.12575)."}, "notes": ["These values belong to the calculated collinear order, which may well not be the real one, and another order would have others.", "A mean splitting is over a k-mesh with points where symmetry allows no splitting, which in our tests made it typically 5% too low, and can hide most of a small one.", "The remaining notes are on the crystal's structure and ground state.", "In our tests on oxides, the gap in r²SCAN with a U missed measured ones by 0.5 eV on average, and was about as often too wide as too narrow.", "r²SCAN+U can choose the wrong magnetic order, or give one to a crystal that really has none."], "caution": "Some of these results are doubtful; see the notes after them.", "structure": {"cell": {"a": 16.95, "b": 4.956, "c": 12.269, "beta": 103.25}, "sites": [["Co", "8f", 0.2466, 0.1489, 0.1305], ["Si", "4e", 0, 0.8418, 0.25], ["P", "8f", 0.1249, 0.3658, 0.6339], ["P", "8f", 0.1359, 0.1682, 0.414], ["O", "8f", 0.0445, 0.3488, 0.6762], ["O", "8f", 0.0644, 0.0321, 0.33], ["O", "8f", 0.094, 0.2194, 0.516], ["O", "8f", 0.1426, 0.3449, 0.1179], ["O", "8f", 0.1538, 0.4311, 0.3663], ["O", "8f", 0.1924, 0.1962, 0.7039], ["O", "8f", 0.2048, 0.0269, 0.953]], "relaxed_in": "r²SCAN+U (U = 2.3 eV on Co)", "starting_structure": "a measured one from the Crystallography Open Database"}, "values": {"is_altermagnet": true, "largest_spin_moment_within_a_sphere_μB": 2.6, "wave_type": "d", "mean_splitting_in_the_top_1_eV_of_filled_states_eV": 0.007, "mean_splitting_in_the_bottom_1_eV_of_empty_states_eV": 0.004, "largest_splitting_in_those_filled_states_eV": 0.053, "is_clearly_below_other_sorts_of_order": false, "best_other_order_less_best_altermagnet_meV_per_magnetic_atom": 0.0}, "ground_state": {"method": "r²SCAN+U", "program": "dft", "energy_above_hull_meV_per_atom": 0, "magnetic_order": "antiferromagnetic"}, "notes_on_the_results": {"notes": ["In the calculated order, spins are parallel out to 3.38 Å, and opposed in all of the Co–Co pairs at 3.82 Å and in none at 4.96 Å. The real crystal's pattern can be another.", "It is an altermagnet, of d-wave type. No translation or inversion takes one spin's atoms to the other's, but a twofold rotation does. So the two spins' bands are split, with a sign that changes across two surfaces through Γ. Of the orders that were searched, the best that isn't an altermagnet lies within 0.5 meV per Co of it, which is too close to rank. That compares the best order of each sort on the structure and k-points of the search's rougher runs, and so leaves out what each gains by relaxing. The two oppose about the same shares of the near pairs of spins, so a list of orders by those shares may show them as one. An order that alternates from cell to cell is no altermagnet. For each of the 5 distinct ways to double the cell, the one that is most like this order was also run, with no atom moved from this order's own relaxed structure. The lowest of those, which alternates across the (100) planes, lies within 0.5 meV per Co of it, which is too close to rank. The energy that is given for the best other order counts the lowest of the doubled cells too.", "The splittings leave out spin–orbit coupling, and are between each band and the same band of the other spin at its k-point. The largest splitting found in the top 1 eV of the filled states is 0.053 eV, between −0.63 and −0.58 eV from the valence top, at a point near k = (0.5, 0.2, −0.33). Bands are paired in order of energy, which understates a splitting where they cross. Here k is in the reciprocal axes of the conventional cell."]}, "run_times": {"this_property": ["r²SCAN+U single point, 6 runs (spin-polarised): from 20 s (42 atoms, 48 k-points) to 86 s (84 atoms, 24 k-points) on 16 vCPUs (AMD EPYC), summing to 5.0 min."]}}